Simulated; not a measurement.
{"formula": "Sr8Sb4OF2", "space_group": "I4/mmm", "property": "effective masses", "method": {"name": "r²SCAN+rVV10 without spin–orbit coupling or phonons, as the bare bands' conductivity masses, averaged over each edge's carriers at 300 K", "program": "The DFT code and BoltzTraP2 26.3.1", "known_error": "In our tests against HSE06 with spin–orbit coupling, r²SCAN's mean masses were 8% off for the electrons of 12 semiconductors and 13% off for the holes of nine, which were mostly too light."}, "notes": ["A carrier's mass is the harmonic mean over directions.", "The distance to the next band is the least at one k-point, among the states within 0.1 eV of the edge.", "Spin–orbit coupling on its heavy atoms can change the masses markedly.", "Coordinates of k are in the reciprocal axes of the conventional cell.", "The remaining notes are on the crystal's structure and ground state.", "The gap in r²SCAN+rVV10 is typically 20 to 30% too narrow, by our tests.", "With spin–orbit coupling a gap in r²SCAN+rVV10 is usually too narrow, so it needn't be nearer the real one than the gap without."], "values": {"electron_mass_mₑ": 0.29, "electron_masses_by_direction_mₑ": {"in the ab plane": 0.21, "along c": 1.4}, "electron_density_of_states_mass_mₑ": 0.35, "effective_density_of_conduction_states_at_300_K_per_cm3": 5.2e+18, "conduction_bottom_at": "zone-boundary point k = (0, 0, 1)", "distance_to_the_next_conduction_band_eV": 0.01, "hole_mass_mₑ": 0.5, "hole_masses_by_direction_mₑ": {"in the ab plane": 0.34, "along c": 26}, "hole_density_of_states_mass_mₑ": 1.4, "effective_density_of_valence_states_at_300_K_per_cm3": 4.2e+19, "valence_top_at": "zone-boundary point k = (0, 0, 1)", "distance_to_the_next_valence_band_eV": 0.0}, "structure": {"cell": {"a": 4.909, "c": 35.729}, "sites": [["Sr", "4c", 0, 0.5, 0], ["Sr", "4d", 0, 0.5, 0.25], ["Sr", "4e", 0, 0, 0.0828], ["Sr", "4e", 0, 0, 0.3407], ["Sb", "4e", 0, 0, 0.1781], ["Sb", "4e", 0, 0, 0.4333], ["O", "2a", 0, 0, 0], ["F", "4e", 0, 0, 0.2715]], "relaxed_in": "r²SCAN+rVV10", "starting_structure": "a calculated one, made by putting other elements into a structure from the Materials Project or the Crystallography Open Database and relaxing it with the learned potential PET-OMat"}, "ground_state": {"method": "r²SCAN+rVV10", "program": "dft", "energy_above_hull_meV_per_atom": 17, "magnetic_order": "none"}, "notes_on_the_results": {"notes": ["Two bands meet at the valence top."]}, "run_times": {"this_property": ["r²SCAN+rVV10 single point with band energies, 6 runs (15 atoms, 25 k-points): from 10 s (bands at 22 k-points) to 22 s (bands at 245 k-points) on 16 vCPUs (AMD EPYC), summing to 90 s.", "BoltzTraP2, band interpolation and Boltzmann transport (15 atoms, 10 bands, 374 irreducible k-points): 11 s on 4 vCPUs (Intel Xeon).", "Together these used 25 vCPU-minutes."]}}